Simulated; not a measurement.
{"formula": "CsAsSe2", "space_group": "Pbca", "property": "refractive index and optical absorption", "method": {"name": "r²SCAN+rVV10 by independent particles, moved to HSE06's gap, without excitons, local fields, phonons or spin–orbit coupling", "program": "dft", "known_error": "In our tests on 54 crystals with direct gaps over 1.2 eV, it missed the refractive index measured below the gap by 3% on average, while Abbe numbers were about a quarter too high, and absorption near the edge was often only half the measured."}, "notes": ["The onsets share the error of HSE06's gap. In our tests on 150 semiconductors to which it gave 1 to 4 eV, HSE06 missed the measured gap by 0.3 eV on average, and was up to about 1 eV too narrow in ionic ones.", "Coordinates of k are in the reciprocal axes of the conventional cell.", "The remaining notes are on the crystal's structure and ground state.", "A real form can lie above another if it is made at high pressure or temperature. DFT can also misrank two forms, as r²SCAN puts rutile above anatase, and hcp Co above bcc.", "The gap in r²SCAN+rVV10 is typically 20 to 30% too narrow, by our tests."], "values": {"refractive_index_at_long_wavelengths": 2.42, "electronic_permittivity": 5.84, "refractive_index_at_589_nm": 2.74, "refractive_index_at_589_nm_by_polarisation": {"along a": 2.78, "along b": 2.62, "along c": 2.82}, "birefringence_at_long_wavelengths": 0.212, "birefringence_at_589_nm": 0.194, "abbe_number": null, "onset_of_direct_absorption_at_1_per_μm_eV": 2.21, "onset_above_band_gap_eV": 0.21, "onset_of_direct_absorption_at_10_per_μm_eV": 2.75, "direct_absorption_at_589_nm_per_μm": 0, "efficiency_of_an_ideal_solar_cell_0.5_μm_thick_by_direct_absorption_percent": 16.1}, "structure": {"cell": {"a": 6.806, "b": 9.651, "c": 16.533}, "sites": [["Cs", "8c", 0.1352, 0.1953, 0.0767], ["As", "8c", 0.2379, 0.0294, 0.2847], ["Se", "8c", 0.0155, 0.6323, 0.7153], ["Se", "8c", 0.1353, 0.029, 0.4184]], "relaxed_in": "r²SCAN+rVV10", "starting_structure": "a measured one from the Crystallography Open Database"}, "ground_state": {"method": "r²SCAN+rVV10", "program": "dft", "energy_above_hull_meV_per_atom": 7, "magnetic_order": "none"}, "notes_on_the_results": {"notes": ["Every transition is moved up by 0.45 eV, which makes the least direct gap 2.14 eV, as in HSE06. The band gap in HSE06 is 2.00 eV, and without phonons nothing is absorbed between the two.", "The transition across r²SCAN+rVV10's least direct gap, at a point near k = (0.17, 0, 0), is weak: its Kane energy 2|p|²/m is 0.03 eV, as a mean over polarisations (0.00 along a, 0.00 along b and 0.09 along c). That is summed over the 2 transitions within about 0.03 eV of the lowest. The first transition at that point whose mean Kane energy is 1 eV or more lies 0.30 eV higher.", "Some polarisation reaches 1 per μm at 2.18 eV, and at 2.46 eV all of them do, a spread of 0.28 eV. By axis, it is first reached at 2.46 eV along a, 2.18 eV along b and 2.29 eV along c.", "Up to 9 eV, the mean ε₂, smoothed by 0.1 eV, has peaks of 6.9 at 4.0 eV, 6.2 at 5.0 eV and 6.8 at 6.7 eV.", "The mean index rises by 0.3273 from 656 to 486 nm, for an Abbe number of 5.3, which doesn't count, since the crystal absorbs at or near those wavelengths.", "Sunlight (AM1.5G) offers 14.6 mA/cm² above the band gap of 2.00 eV, of which a film 500 nm thick on a mirror, with no reflection at its front, absorbs 10.3 by direct transitions. With only the radiative loss of a perfect absorber with that gap, a film's efficiency would be 16.1%.", "The remaining notes are on the crystal's structure and ground state.", "The crystal lies 7 meV per atom above another structure of this formula, a measured one (COD 2208447) in space group P2_1/c."]}, "run_times": {"this_property": ["HSE06 single point with band energies (32 atoms, 6 k-points, bands at 8 k-points): 48 s on 32 vCPUs (AMD EPYC).", "r²SCAN+rVV10 single point with independent-particle optics (32 atoms, 16 k-points, 409 bands, k·p interpolation between the k-points): 90 s on 16 vCPUs (AMD EPYC).", "r²SCAN+rVV10 single point with independent-particle optics (32 atoms, 16 k-points, 1 k-point for the optics, 63 empty bands): 49 s on 16 vCPUs (AMD EPYC).", "Together these used 63 vCPU-minutes."]}}